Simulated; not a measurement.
{"formula": "Y3Ni3Ge", "space_group": "C2/m", "property": "relaxed structure and formation energy", "method": {"name": "r²SCAN", "program": "dft", "known_error": "On alloys and other crystals with few anions or none in our tests, it missed measured formation enthalpies by 0.05 eV per atom and volumes by 1.5% on average. Its competing phases and elements may have used any of our builds. Put on one zero, their energies agreed within 0.13 meV per atom in nine of ten, but about one magnetic run in fifty ended in another state."}, "notes": ["A learned potential took the relaxation's first steps, and DFT finished it. No distortion of lower symmetry was looked for, except any that an order of spins or orbitals brings, so the crystal may be unstable against one.", "The hull is built from a list of measured and predicted phases of these elements, in the same method. Most of those were relaxed by a learned potential and then loosely by DFT, which in a few left the potential's cell as it was.", "In our tests the cohesive energies of 22 transition metals missed by 0.4 eV per atom on average, and a compound carries its elements' errors in proportion.", "The states at the Fermi level are averaged over about 0.1 eV.", "A label such as Y1 counts that element's sites, in the structure's order.", "The formation energy is relative to hcp Y (ferromagnetic in r²SCAN, unlike the real metal; the moments lower that metal by about 40 meV per Y atom), ferromagnetic fcc Ni and diamond Ge.", "Our list of phases has no other structure of this formula, so none was compared."], "values": {"formation_energy_eV_per_atom": -0.521, "energy_above_hull_meV_per_atom": 73, "cohesive_energy_eV_per_atom": 4.83, "band_gap_eV": 0.0, "states_at_fermi_level_per_eV_per_atom": 0.68, "unenhanced_sommerfeld_coefficient_mJ_per_K2_per_mol_of_atoms": 1.6, "density_g_per_cm3": 6.35, "volume_Å3_per_atom": 19.24, "magnetic_order": "none", "dimensions_of_bonding": 3, "is_polar": false, "nearest_neighbours_Å": {"Ni–Ge": 2.37, "Ni–Ni": 2.39, "Y–Ni": 2.88}, "neighbours": {"Y1": "7 Ni (2 at 2.88, 4 at 3.03 and 1 at 3.18 Å), 4 Ge (2 at 2.94, 1 at 2.98 and 1 at 3.14 Å) and 4 Y (1 at 3.41, 2 at 3.60 and 1 at 3.63 Å)", "Y2": "7 Ni (2 at 2.93, 4 at 2.94 and 1 at 2.99 Å) and 6 Y at 3.50 to 3.60 Å", "Y3": "6 Ni at 2.90 to 3.02 Å, 2 Ge at 3.07 Å and 6 Y (1 at 3.50, 4 at 3.60 and 1 at 3.63 Å)", "Ni1": "3 Ge (2 at 2.37 and 1 at 2.63 Å), 1 Ni at 2.66 Å and 6 Y at 2.88 to 3.18 Å", "Ni2": "2 Ni at 2.39 and 2.40 Å (112° apart) and 7 Y (4 at 2.93, 2 at 2.94 and 1 at 2.99 Å)", "Ni3": "1 Ni at 2.40 Å, 1 Ge at 2.49 Å (Ni–Ni–Ge 116°) and 7 Y at 2.90 to 3.03 Å", "Ge": "4 Ni (2 at 2.37, 1 at 2.49 and 1 at 2.63 Å) and 6 Y at 2.94 to 3.14 Å"}, "shortest_distances_of_other_pairs_Å": {"Ge–Ge": 3.55}, "lowest_mixture_of_other_formulas": [{"formula": "Y3NiGe2", "space_group": "Pnma", "share_of_atoms": 0.429, "formation_energy_eV_per_atom": -0.888, "structure_is_from": "the Materials Project"}, {"formula": "Y15Ni32", "space_group": "F-43m", "share_of_atoms": 0.395, "formation_energy_eV_per_atom": -0.371, "structure_is_from": "the Materials Project"}, {"formula": "YNi", "space_group": "Pnma", "share_of_atoms": 0.176, "formation_energy_eV_per_atom": -0.374, "structure_is_from": "the Materials Project"}], "energy_above_that_mixture_meV_per_atom": 73}, "structure": {"cell": {"a": 10.221, "b": 4.034, "c": 13.919, "beta": 110.15}, "sites": [["Y", "4i", 0.0306, 0, 0.3872], ["Y", "4i", 0.1065, 0, 0.9237], ["Y", "4i", 0.2471, 0, 0.228], ["Ni", "4i", 0.3618, 0, 0.4581], ["Ni", "4i", 0.3989, 0, 0.9243], ["Ni", "4i", 0.4572, 0, 0.7716], ["Ge", "4i", 0.2577, 0, 0.6068]], "relaxed_in": "r²SCAN", "before_relaxation": {"source": "a calculated one from the Alexandria database", "space_group": "C2/m", "cell": {"a": 10.292, "b": 4.051, "c": 13.967, "beta": 110.07}, "sites": [["Y", "4i", 0.03, 0, 0.3862], ["Y", "4i", 0.1065, 0, 0.9238], ["Y", "4i", 0.2467, 0, 0.228], ["Ni", "4i", 0.3639, 0, 0.4584], ["Ni", "4i", 0.3963, 0, 0.9242], ["Ni", "4i", 0.4593, 0, 0.7706], ["Ge", "4i", 0.2579, 0, 0.6063]]}}, "notes_on_the_results": {"notes": ["No lower state came from starting with parallel or opposed spins."]}, "run_times": {"relaxation_and_ground_state": ["The learned potential PET-OMat, first guess at the structure, which DFT may not use (14 atoms): 8 s on 4 vCPUs (Intel Xeon).", "r²SCAN single point, 2 runs (14 atoms): 20 s (144 k-points, light settings) and 25 s (36 k-points, spin-polarised) on 4 vCPUs (AMD EPYC).", "r²SCAN single point, 10 runs: from 9 s (14 atoms, 160 k-points, light settings) to 50 s (28 atoms, 72 k-points, spin-polarised, light settings) on 16 vCPUs (AMD EPYC), summing to 4.3 min.", "r²SCAN relaxation (14 atoms, 144 k-points, 5 steps): 17 s on 16 vCPUs (AMD EPYC).", "r²SCAN single point with band energies (14 atoms, 200 k-points, bands at 253 k-points): 27 s on 16 vCPUs (AMD EPYC).", "Together these used 84 vCPU-minutes."]}}